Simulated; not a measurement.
{"formula": "Na3Pu2Cl8", "space_group": "C2/m", "property": "effective masses", "method": {"name": "r²SCAN+rVV10 without spin–orbit coupling or phonons, as the bare bands' conductivity masses, averaged over each edge's carriers at 300 K", "program": "The DFT code and BoltzTraP2 26.3.1"}, "notes": ["A carrier's mass is the harmonic mean over directions.", "The distance to the next band is the least at one k-point, among the states within 0.1 eV of the edge.", "The masses are averaged over magnetic domains.", "A density-of-states mass is that of one band with both spins which would hold as many carriers.", "The moments are held in their order, which a real crystal may have lost at 300 K. Another order, even of nearly the same energy, can halve or double a heavy mass.", "Values are capped at 50 mₑ. A heavier mass is only rough, and the interpolation's noise can make it far too light.", "In reality an actinide's 5f bands are much changed by spin–orbit coupling and by correlation, which are left out, so the figures for any edge that is made of them are only a rough guide.", "Coordinates of k are in the reciprocal axes of the conventional cell.", "The remaining notes are on the crystal's structure and ground state.", "A partly filled 5f shell has several states in r²SCAN, and a calculation can end in one that is up to 0.1 eV per atom above the lowest, with another gap and another ranking of the magnetic orders. In our tests, r²SCAN put plutonium's dihalides, Pu₂Cl₅ and Pu₂Br₅ 50 to 150 meV per atom below mixtures of the metal and the trihalide. That is doubtful, since a study of the phase diagram of Pu and PuCl₃ found no lower chloride (Los Alamos report LADC-5728).", "r²SCAN puts the filled 5f levels of plutonium too high and the empty ones too low, so the real gap may be much wider than r²SCAN's, as it was by 1.5 to 2 eV in our tests of three dioxides.", "r²SCAN+rVV10 can choose the wrong magnetic order, or give one to a crystal that really has none."], "caution": "Some of these results are doubtful; see the notes after them.", "values": {"electron_mass_mₑ": 4.5, "electron_masses_by_direction_mₑ": {"along b": 1.5, "at 20° from [101]": "over 50", "at 24° from [10−1]": "over 50"}, "electron_density_of_states_mass_mₑ": 7.0, "effective_density_of_conduction_states_at_300_K_per_cm3": 4.7e+20, "conduction_bottom_at": "zone-boundary point k = (0.5, 0.5, −0.5)", "distance_to_the_next_conduction_band_of_its_spin_eV": 0.36, "distance_to_the_conduction_bottom_of_the_other_spin_eV": 1.75, "hole_mass_mₑ": 14, "hole_masses_by_direction_mₑ": {"along b": 5.6, "at 24° from [101]": 35, "at 20° from [10−1]": "over 50"}, "hole_density_of_states_mass_mₑ": 7.6, "effective_density_of_valence_states_at_300_K_per_cm3": 5.3e+20, "valence_top_at": "zone-boundary point k = (0.5, 0.5, −0.5)", "distance_to_the_next_valence_band_of_its_spin_eV": 0.31, "distance_to_the_valence_top_of_the_other_spin_eV": "over 3"}, "structure": {"cell": {"a": 14.262, "b": 8.369, "c": 6.357, "beta": 110.16}, "sites": [["Na", "2a", 0, 0, 0], ["Na", "4h", 0, 0.257, 0.5], ["Pu", "4i", 0.2623, 0, 0.5535], ["Cl", "4i", 0.1147, 0, 0.7414], ["Cl", "4i", 0.3736, 0, 0.2764], ["Cl", "8j", 0.1305, 0.2252, 0.257]], "relaxed_in": "r²SCAN+rVV10", "starting_structure": "a calculated one from the Alexandria database"}, "ground_state": {"method": "r²SCAN+rVV10", "program": "dft", "energy_above_hull_meV_per_atom": 98, "magnetic_order": "ferromagnetic", "kind_of_order_is_decided_in_this_method": false}, "notes_on_the_results": {"notes": ["Electrons, whose edge lies at the zone-boundary point k = (0.5, 0.5, −0.5): 1.53 mₑ along b, 86 at 20° from [101] and 530 at 24° from [10−1], with a harmonic mean of 4.50. Their density-of-states mass, that of one band with both spins which would hold as many carriers as all their valleys do, is 7.04 mₑ. At the edge's own wavevector, the next band of its spin lies 0.50 eV higher. Among the states within 0.1 eV of the edge, that vertical distance falls to about 0.36 eV. The other spin's edge lies about 1.75 eV higher.", "Holes, whose edge lies at the zone-boundary point k = (0.5, 0.5, −0.5): 5.56 mₑ along b, 34.8 at 24° from [101] and 1500 at 20° from [10−1], with a harmonic mean of 14.3. Their density-of-states mass, that of one band with both spins which would hold as many carriers as all their valleys do, is 7.61 mₑ. At the edge's own wavevector, the next band of its spin lies 0.43 eV lower. Among the states within 0.1 eV of the edge, that vertical distance falls to about 0.31 eV. The other spin's edge lies about 3.79 eV lower.", "The gap of these bands, 0.15 eV, is well under HSE06's, 0.53, so their edges may be other states than the real ones, or have other shapes.", "The remaining notes are on the crystal's structure and ground state.", "The ground state's moments on plutonium are the spins alone, without the orbital moments that spin–orbit coupling brings. The real moments on plutonium, and their order, may be quite different, or they may vanish.", "The magnetic order is undecided, since an order that lay near or below parallel spins in rougher runs has no final run on this structure.", "A distortion to a lower symmetry strains the crystal by up to 0.4% and shifts atoms by up to 0.04 Å, which is averaged out in the structure that is given."], "on_the_method": {"known_error": "We have no test on magnets or on bands as narrow as its electrons' and holes', whose masses depend strongly on the functional, and whose real carriers often hop as small polarons."}}, "run_times": {"this_property": ["r²SCAN+rVV10 single point with band energies, 5 runs (13 atoms, 120 k-points, spin-polarised): from 2.0 min to 3.8 min (both of those: bands at 320 k-points) on 16 vCPUs (Intel Xeon), summing to 13 min.", "BoltzTraP2, band interpolation and Boltzmann transport (13 atoms, 8 bands, 345 irreducible k-points): 4 s on 4 vCPUs (AMD EPYC).", "Together these used 3.5 vCPU-hours."]}}